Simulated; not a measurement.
{"formula": "BeP2N4", "space_group": "R-3", "property": "electric field gradients and quadrupole couplings", "method": {"name": "r²SCAN", "program": "dft", "known_error": "In our tests on 74 crystals, 83 quadrupole couplings of various elements lay typically 10% from the measured ones, and within 25% four times in five, though small ones can be far off."}, "notes": ["The gradients are for atoms at rest. Vzz is the tensor's principal value of largest size. A coupling is the size of eQVzz/h, for the isotope's tabulated quadrupole moment Q (Stone, IAEA, INDC(NDS)-0833, 2021). A site's number counts its element's sites in the structure's order.", "The remaining notes are on the crystal's structure and ground state.", "The gap in r²SCAN is typically 20 to 30% too narrow, by our tests."], "caution": "Some of these results are doubtful; see the notes after them.", "structure": {"cell": {"a": 12.703, "c": 8.348}, "sites": [["Be", "18f", 0.018, 0.2116, 0.2498], ["P", "18f", 0.0133, 0.2094, 0.9172], ["P", "18f", 0.0184, 0.2127, 0.5828], ["N", "18f", 0.0009, 0.6631, 0.7507], ["N", "18f", 0.0803, 0.2042, 0.7515], ["N", "18f", 0.0893, 0.2114, 0.0748], ["N", "18f", 0.0943, 0.2125, 0.4253]], "relaxed_in": "r²SCAN", "starting_structure": "a calculated one from the Materials Project"}, "values": {"sites": {"Be": {"Vzz_1e21_V_per_m2": -0.126, "asymmetry": 0.91, "isotope": "9Be", "quadrupole_coupling_size_MHz": 0.162, "highest_NQR_line_MHz": 0.091}, "P1": {"Vzz_1e21_V_per_m2": -1.24, "asymmetry": 0.64}, "P2": {"Vzz_1e21_V_per_m2": -1.22, "asymmetry": 0.8}, "N1": {"Vzz_1e21_V_per_m2": 6.33, "asymmetry": 0.99, "isotope": "14N", "quadrupole_coupling_size_MHz": 3.13, "highest_NQR_line_MHz": 3.12}, "N2": {"Vzz_1e21_V_per_m2": -6.47, "asymmetry": 0.86, "Vzz_axis": "at right angles to c", "isotope": "14N", "quadrupole_coupling_size_MHz": 3.2, "highest_NQR_line_MHz": 3.08}, "N3": {"Vzz_1e21_V_per_m2": 6.15, "asymmetry": 0.98, "isotope": "14N", "quadrupole_coupling_size_MHz": 3.04, "highest_NQR_line_MHz": 3.02}, "N4": {"Vzz_1e21_V_per_m2": -6.38, "asymmetry": 0.93, "Vzz_axis": "at right angles to c", "isotope": "14N", "quadrupole_coupling_size_MHz": 3.15, "highest_NQR_line_MHz": 3.1}}}, "ground_state": {"method": "r²SCAN", "program": "dft", "energy_above_hull_meV_per_atom": 0, "magnetic_order": "none"}, "notes_on_the_results": {"notes": ["By Löwdin's projections, N1's p orbital along the axis of Vzz holds 1.30 electrons, and the two across it 1.59 each on average; N2's p orbital along the axis of Vzz holds 1.70 electrons, and the two across it 1.39 each on average; N4's p orbital along the axis of Vzz holds 1.70 electrons, and the two across it 1.40 each on average. These counts move charge from anions to cations, so they compare only between sites with like neighbours, and to about 0.03 electron. In our tests such counts followed large changes of a gradient, but not always those of about 10%.", "Where the asymmetry is near 1, Vzz's sign and axis say little."]}, "run_times": {"this_property": ["r²SCAN single point with electric field gradients (42 atoms, 5×5×5 k-mesh): 9 s on 16 vCPUs (AMD EPYC).", "r²SCAN single point (42 atoms, 5×5×5 k-mesh): 14 s on 16 vCPUs (AMD EPYC).", "Together these used 6.1 vCPU-minutes."]}}